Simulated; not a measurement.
{"formula": "C12H13N5O2", "space_group": "P-1", "property": "effective masses", "method": {"name": "r²SCAN+rVV10 without spin–orbit coupling or phonons, as the bare bands' conductivity masses, averaged over each edge's carriers at 300 K", "program": "The DFT code and BoltzTraP2 26.3.1"}, "notes": ["A carrier's mass is the harmonic mean over directions.", "The distance to the next band is the least at one k-point, among the states within 0.1 eV of the edge.", "A density-of-states mass gives the effective density of states at 300 K, and can lie under the conductivity mass where a band isn't parabolic.", "Values are capped at 50 mₑ. A heavier mass is only rough, and the interpolation's noise can make it far too light.", "Coordinates of k are in the reciprocal axes of the conventional cell."], "caution": "Some of these results are doubtful; see the notes after them.", "values": {"electron_mass_mₑ": 5.3, "electron_masses_by_direction_mₑ": {"at 24° from [1−1−1]": 2.6, "at 18° from [11−1]": 6.1, "at 23° from [101]": 38}, "electron_density_of_states_mass_mₑ": 8.6, "effective_density_of_conduction_states_at_300_K_per_cm3": 6.3e+20, "conduction_bottom_at": "zone-boundary point k = (0, 0.5, −0.5)", "distance_to_the_next_conduction_band_eV": 0.0, "hole_mass_mₑ": "over 50", "hole_masses_by_direction_mₑ": {"at 10° from b": "over 50", "at 6° from a": "over 50", "at 5° from the normal to the ab plane": "over 50"}, "hole_density_of_states_mass_mₑ": 35, "effective_density_of_valence_states_at_300_K_per_cm3": 5.1e+21, "valence_top_at": "zone-boundary point k = (0.5, −0.5, 0.5)", "distance_to_the_next_valence_band_eV": 0.0}, "structure": {"cell": {"a": 6.826, "b": 7.412, "c": 12.147, "alpha": 104.84, "beta": 93.66, "gamma": 103.17}, "sites": [["C", "2i", 0.0502, 0.2035, 0.3271], ["C", "2i", 0.0746, 0.1507, 0.6429], ["C", "2i", 0.125, 0.8522, 0.6178], ["C", "2i", 0.1286, 0.3239, 0.9663], ["C", "2i", 0.1519, 0.052, 0.286], ["C", "2i", 0.2541, 0.0214, 0.9089], ["C", "2i", 0.2775, 0.2165, 0.9157], ["C", "2i", 0.3934, 0.7691, 0.5201], ["C", "2i", 0.392, 0.9231, 0.8617], ["C", "2i", 0.4143, 0.7872, 0.1745], ["C", "2i", 0.4408, 0.9823, 0.1811], ["C", "2i", 0.4455, 0.3083, 0.8733], ["H", "2i", -0.0276, 0.2378, 0.9383], ["H", "2i", 0.0573, 0.4277, 0.6477], ["H", "2i", 0.1435, 0.4565, 0.9406], ["H", "2i", 0.1529, 0.3647, 0.0603], ["H", "2i", 0.1245, 0.9445, 0.9402], ["H", "2i", 0.2627, 0.3508, 0.5884], ["H", "2i", 0.289, 0.7115, 0.2084], ["H", "2i", 0.3397, 0.2356, 0.2263], ["H", "2i", 0.3385, 0.7763, 0.4355], ["H", "2i", 0.3703, 0.7713, 0.8569], ["H", "2i", 0.4668, 0.6512, 0.5118], ["H", "2i", 0.4674, 0.4593, 0.8764], ["H", "2i", 0.4968, 0.9054, 0.5683], ["O", "2i", 0.2247, 0.719, 0.5817], ["O", "2i", 0.2553, 0.4365, 0.2701], ["N", "2i", 0.0906, 0.8798, 0.3037], ["N", "2i", 0.0994, 0.3842, 0.318], ["N", "2i", 0.1374, 0.3245, 0.6268], ["N", "2i", 0.1863, 0.0229, 0.6025], ["N", "2i", 0.3104, 0.0937, 0.2286]], "relaxed_in": "r²SCAN+rVV10", "starting_structure": "a measured one from the Crystallography Open Database"}, "ground_state": {"method": "r²SCAN+rVV10", "program": "dft", "energy_above_hull_meV_per_atom": 247, "magnetic_order": "none"}, "notes_on_the_results": {"notes": ["The valence band comes within 0.02 eV of its top at the zone-boundary point k = (0, 0.5, −0.5) too.", "Holes, whose edge lies at the zone-boundary point k = (0.5, −0.5, 0.5): 410 mₑ at 10° from b, 1400 at 6° from a and 2700 at 5° from the normal to the ab plane, with a harmonic mean of 840. Their band comes within 0.02 eV of that edge at the zone-boundary point k = (0, 0.5, −0.5), where the gap counts as direct. Their density-of-states mass, with all bands and valleys, is 34.7 mₑ. At the edge's own wavevector, the next band lies 0.01 eV lower. Among the states within 0.1 eV of the edge, that vertical distance falls to zero.", "HSE06 puts a band edge in another valley, so the masses may differ from these.", "The remaining notes are on the crystal's structure and ground state.", "In our tests on crystals of molecules, so narrow a gap in r²SCAN+rVV10 was typically 25 to 40% narrower than HSE06's, which may itself be too narrow."], "on_the_method": {"known_error": "We have no test on crystals of molecules or on bands as narrow as its electrons' and holes', whose masses depend strongly on the functional, and whose real carriers often hop as small polarons."}}, "run_times": {"this_property": ["r²SCAN+rVV10 single point with band energies, 6 runs (64 atoms, 18 k-points): from 8 s (bands at 1 k-point) to 50 s (bands at 320 k-points) on 16 vCPUs, summing to 3.0 min.", "BoltzTraP2, band interpolation and Boltzmann transport (64 atoms, 6 bands, 476 irreducible k-points): 6 s on 4 vCPUs (AMD EPYC).", "Together these used 48 vCPU-minutes."]}}